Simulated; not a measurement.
{"formula": "Y2RhGe2", "space_group": "P4/mbm", "property": "electric field gradients and quadrupole couplings", "method": {"name": "r²SCAN", "program": "dft", "known_error": "In our tests on 74 crystals, 83 quadrupole couplings of various elements lay typically 10% from the measured ones, and within 25% four times in five, though small ones can be far off."}, "notes": ["The gradients are for atoms at rest. Vzz is the tensor's principal value of largest size. A coupling is the size of eQVzz/h, for the isotope's tabulated quadrupole moment Q (Stone, IAEA, INDC(NDS)-0833, 2021)."], "caution": "Some of these results are doubtful; see the notes after them.", "values": {"sites": {"Y": {"Vzz_1e21_V_per_m2": 1.82, "asymmetry": 0.92}, "Rh": {"Vzz_1e21_V_per_m2": -4.46, "asymmetry": 0.0}, "Ge": {"Vzz_1e21_V_per_m2": -9.57, "asymmetry": 0.87, "Vzz_axis": "along c", "isotope": "73Ge", "quadrupole_coupling_size_MHz": 45.4, "highest_NQR_line_MHz": 7.08}}}, "structure": {"cell": {"a": 6.726, "c": 4.413}, "sites": [["Y", "4g", 0.174, 0.674, 0], ["Rh", "2b", 0, 0, 0.5], ["Ge", "4h", 0.364, 0.864, 0.5]], "relaxed_in": "r²SCAN", "starting_structure": "a calculated one from the Alexandria database"}, "ground_state": {"method": "r²SCAN", "program": "dft", "energy_above_hull_meV_per_atom": 47, "magnetic_order": "none"}, "notes_on_the_results": {"notes": ["By Löwdin's projections, Ge's p orbital along the axis of Vzz holds 1.16 electrons, and the two across it 0.96 each on average. These counts move charge from anions to cations, so they compare only between sites with like neighbours, and to about 0.03 electron. In our tests an imbalance of under 0.2 electron followed the gradient poorly.", "At Y and Rh, a coarser mesh of k-points may change the gradient by up to a quarter, or by 0.04 × 10²¹ V/m² where it is small.", "Where the asymmetry is near 1, Vzz's sign and axis say little.", "The remaining notes are on the crystal's structure and ground state.", "The crystal lies 47 meV per atom above another structure of this formula, one built by analogy with a form of Ho₂RhGe₂, in space group C2/m."]}, "run_times": {"this_property": ["r²SCAN single point with electric field gradients, 2 runs (10 atoms): 10 s (980 k-points) and 15 s (1,944 k-points) on 16 vCPUs (AMD EPYC).", "r²SCAN single point (10 atoms, 432 k-points): 26 s on 4 vCPUs (AMD EPYC).", "Together these used 8.4 vCPU-minutes."]}}